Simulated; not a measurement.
{"formula": "CdVCl4", "space_group": "C2/m", "property": "magnetic ground state among collinear orders", "method": {"name": "r²SCAN+U+rVV10 (U = 1 eV on V)", "program": "dft", "known_error": "On oxides and halides with a U in our tests, it told rightly whether a magnet has a net moment or is an antiferromagnet in 158 of 184, missed measured ordered moments by 0.3 μB on average, and gave an order to 10 of 11 that really have none. Its competing phases and elements may have used any of our builds. Put on one zero, their energies agreed within 0.13 meV per atom in nine of ten, but about one magnetic run in fifty ended in another state."}, "notes": ["The moments are spins alone, and a site's is that within a sphere whose radius is about 0.4 of its atom's shortest bond.", "In our tests on five chlorides and bromides, the gap in r²SCAN with a U was up to 1.5 eV too narrow."], "caution": "Some of these results are doubtful; see the notes after them.", "values": {"magnetic_order": "antiferromagnetic", "kind_of_order_is_decided_in_this_method": true, "net_moment_μB_per_formula_unit": 0.0, "site_moments_μB": {"V": [2.49, -2.49]}, "list_of_orders": [{"order": "spins opposed in half of the V–V pairs at 3.72 Å, all at 6.50 Å and 3/4 at 6.87 Å", "energy_meV_per_magnetic_atom": -2.4}, {"order": "the ground state's order (spins opposed in all of the V–V pairs at 3.72 Å, half at 6.50 Å and half at 6.87 Å)", "energy_meV_per_magnetic_atom": -2.2}, {"order": "spins opposed in all of the V–V pairs at 3.72 Å, all at 6.50 Å and half at 6.87 Å", "energy_meV_per_magnetic_atom": -2.2}, {"order": "spins opposed in all of the V–V pairs at 3.72 Å, none at 6.50 Å and half at 6.87 Å", "energy_meV_per_magnetic_atom": -2.2}, {"order": "parallel spins", "energy_meV_per_magnetic_atom": 0}]}, "structure": {"cell": {"a": 13.325, "b": 3.695, "c": 6.513, "beta": 119.75}, "sites": [["Cd", "2a", 0, 0, 0], ["V", "2d", 0, 0.5, 0.5], ["Cl", "4i", 0.1199, 0, 0.4676], ["Cl", "4i", 0.3778, 0, 0.0594]], "relaxed_in": "r²SCAN+U+rVV10 (U = 1 eV on V)", "starting_structure": "a calculated one from the Alexandria database"}, "ground_state": {"method": "r²SCAN+U+rVV10", "program": "dft", "energy_above_hull_meV_per_atom": 9}, "notes_on_the_results": {"notes": ["By their coarse meshes of k-points, the list's energies can be several meV off.", "Spins are opposed in all of the V–V pairs at 3.69 Å.", "This is the lowest state found from 15 collinear starts. The list's distances and energies, per V, are from rougher runs with fewer k-points, on the structure relaxed from parallel spins. With the two compared states relaxed and with the full k-points, this state lies 3.8 meV per V below parallel spins. The order that is lowest in the list has no final run to set against this one, so the pattern of the opposed spins is in doubt. The list leaves out further states, from −2.0 up."]}}